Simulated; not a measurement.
{"formula": "Ba2Ca5", "space_group": "R-3m", "property": "Bader charges", "method": {"name": "r²SCAN, with Bader's analysis of the density", "program": "our DFT code", "known_error": "In our tests on over 100 crystals, our DFT code's and VASP's mean charges of an element differed by 0.01 e in the median, and by about 0.3 e at most, in perchlorates, where our DFT code's match a calculation with all the electrons."}, "notes": ["Sites are numbered by element in the order of the structure's list, and are given only where an element's atoms differ by 0.05 e or more.", "A Bader charge is not an oxidation state: in a salt it's usually smaller, and in an alloy it also counts how the atoms share the space.", "Our own script averages the atoms' charges, and gives any maximum of the density on a bond between two like atoms of a non-metal or metalloid to those atoms.", "Electrons between the atoms, as in an electride, count as an atom's unless the density has a maximum there."], "caution": "The crystal's structure or ground state is in some doubt; see the notes after the results.", "structure": {"cell": {"a": 6.51, "c": 27.588}, "sites": [["Ba", "6c", 0, 0, 0.4265], ["Ca", "3a", 0, 0, 0], ["Ca", "6c", 0, 0, 0.1442], ["Ca", "6c", 0, 0, 0.2848]], "relaxed_in": "r²SCAN", "starting_structure": "a calculated one from the Alexandria database"}, "values": {"mean_charges_e": {"Ba": 0.54, "Ca": -0.2}, "charges_of_unlike_sites_e": {"Ca1": 0.74, "Ca2": -0.26, "Ca3": -0.6}, "mean_basin_volumes_Å3": {"Ba": 44.2, "Ca": 49.4}, "electrons_outside_the_atoms_per_formula_unit": 0.11}, "ground_state": {"method": "r²SCAN", "program": "our DFT code", "energy_above_hull_meV_per_atom": 28, "magnetic_order": "none"}, "notes_on_the_results": {"notes": ["The density has maxima away from the nuclei, whose 0.11 electrons per formula unit belong to no atom.", "The remaining notes are on the crystal's structure and ground state.", "The crystal's relaxation moved far from the starting structure.", "The crystal's relaxation began in space group C2/m with 7 atoms in the primitive cell, and ended within 0.03 Å of the higher symmetry of space group R-3m."]}, "run_times": {"this_property": ["Our DFT code, r²SCAN single point with Bader charges (7 atoms, 300 k-points): 15 s on 16 vCPUs (AMD EPYC)."]}}